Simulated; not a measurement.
{"material": "amorphous Ga₂O₃ on GaSb", "family": "amorphous insulators on silicon, germanium and other cubic channels", "design": {"channel": "GaSb", "host": "Ga", "guest": null, "share": 0.3, "nitrogen": 0}, "what": "one periodic stack of amorphous Ga₂O₃ and GaSb(001), with two interfaces", "formula": "Ga122O123Sb40", "method": "A stack is periodic, with two abrupt interfaces on GaSb(001), and has no native oxide, interlayer, hydrogen or fixed charge. Both of the channel's faces end in Ga. The insulator has just enough extra anions to take the electrons of the faces' cut bonds. The insulator was melted and quenched between the faces by the learned potential PET-MAD, with every mass set to 25 u, under restraints that keep the channel whole, its back bonds free of anions, the anions apart and the film unpolarised. Then r²SCAN relaxed it for up to about eight steps at one k-point, with the channel's inner planes held, and lined up the two sides by the potentials at their atoms. The insulator's edges are medians over 6 cells of the glass alone, which PET-MAD quenched and r²SCAN relaxed. They are from PBE0 with 1/ε∞ of exact exchange, in one snapshot of PET-MAD's zero-point and 300 K vibrations. The channel's edges are HSE06's at r²SCAN's lattice, with the valence edge raised as spin–orbit coupling raises r²SCAN's. The code is our DFT code, but for the channel's lattice and spin–orbit shift and the glass's ε∞, which are VASP's.", "check_against_measurements": {"summary": "This method failed its check, against internal photoemission from one group on 12 channels and photoemission from seven groups on silicon. Between channels, a change in the insulator's conduction edge over the channel's valence edge was 0.68 eV off (root mean square), where 0.5 was allowed and predicting no change gives 0.70. A change of insulator was 0.69 eV off for electrons, against 0.64, and 0.87 for holes, against 0.92. Without silica, both were about twice as far off as predicting no change. Against internal photoemission, the conduction edges of insulators other than silica lay 0.5 eV too low on silicon, on average, and 0.5 eV too high on germanium. Barriers for holes were 0.7 eV too high on average, and Al₂O₃'s and HfO₂'s on silicon 0.9 to 2.3 eV too high. Nine of the alloy channels weren't compared, SiGe among them. The channel's gap, which the barrier for electrons subtracts, is unchecked, as are the density, the permittivity and the bonds.", "properties": {}}, "caveats": ["The potential feels no long-range field, and it sets where the ions near the interface end up, and so the interface's dipole. Melting eight pairs again in r²SCAN moved their mean barriers by up to 0.7 eV, and the standard errors leave that out.", "A stack has a gap if r²SCAN gives it over 0.3 eV at its one k-point. The others are averaged in, and the mean is unsound if they are the majority.", "By our own rule, a cell is partly crystallised if its cations' strongest Bragg peak is over half a perfect crystal's. Glassy ones have 0.15 to 0.4 of it, and some lie between.", "The hybrid's gaps of these glasses can miss those of real films by about 2 eV either way. Silica's is 9.9 eV against a measured 8.9 (Afanas'ev and Stesmans, 2000)."], "this_stack": {"electron_barrier_ev": 0.205, "hole_barrier_ev": 3.965, "r2scan_gap_at_one_k_point_ev": 0.582}, "mean_of_all_stacks": {"electron_barrier_ev": -0.024, "hole_barrier_ev": 4.194, "percent_with_a_gap": 70.0}, "partly_crystallised": false, "strongest_bragg_peak_of_the_cations": 0.123, "mean_atom_of_the_channel_faces": {"bonds_to_insulator_anions": 2.125, "bonds_to_insulator_cations": 0.125, "bonds_along_the_face": 0.0, "share_with_under_four_bonds": 0.0}, "largest_force_left_ev_angstrom": 0.324, "quench_ps": 14.4, "structure_from_learned_potential": {"lattice_angstrom": [[12.272, 0.0, 0.0], [0.0, 12.272, 0.0], [0.0, 0.0, 34.763]], "sites_fractional": [["Ga", 0.9837, 0.0124, 0.4414], ["Ga", 0.2675, 0.2572, 0.4277], ["Ga", 0.9644, 0.4442, 0.4411], ["Ga", 0.2196, 0.7435, 0.4443], ["Ga", 0.5396, 0.0365, 0.4439], ["Ga", 0.7567, 0.2153, 0.4534], ["Ga", 0.4772, 0.4417, 0.4467], ["Ga", 0.807, 0.7731, 0.4417], ["Sb", 0.1212, 0.3767, 0.393], ["Sb", 0.3871, 0.1125, 0.3941], ["Sb", 0.1196, 0.8831, 0.3976], ["Sb", 0.3686, 0.6136, 0.4064], ["Sb", 0.6329, 0.3606, 0.4023], ["Sb", 0.8676, 0.1281, 0.3946], ["Sb", 0.6315, 0.8694, 0.4041], ["Sb", 0.8803, 0.6129, 0.3969], ["Ga", 0.9973, 0.2478, 0.3519], ["Ga", 0.2489, 0.9962, 0.3525], ["Ga", 0.0009, 0.7496, 0.3537], ["Ga", 0.252, 0.5063, 0.3537], ["Ga", 0.506, 0.2525, 0.3537], ["Ga", 0.7447, 0.9935, 0.3544], ["Ga", 0.4965, 0.7454, 0.3588], ["Ga", 0.7412, 0.4954, 0.3549], ["Sb", 0.125, 0.125, 0.3089], ["Sb", 0.375, 0.375, 0.3089], ["Sb", 0.125, 0.625, 0.3089], ["Sb", 0.375, 0.875, 0.3089], ["Sb", 0.625, 0.125, 0.3089], ["Sb", 0.875, 0.375, 0.3089], ["Sb", 0.625, 0.625, 0.3089], ["Sb", 0.875, 0.875, 0.3089], ["Ga", 0.0, 0.0, 0.2648], ["Ga", 0.25, 0.25, 0.2648], ["Ga", 0.0, 0.5, 0.2648], ["Ga", 0.25, 0.75, 0.2648], ["Ga", 0.5, 0.0, 0.2648], ["Ga", 0.75, 0.25, 0.2648], ["Ga", 0.5, 0.5, 0.2648], ["Ga", 0.75, 0.75, 0.2648], ["Sb", 0.125, 0.375, 0.2206], ["Sb", 0.375, 0.125, 0.2206], ["Sb", 0.125, 0.875, 0.2206], ["Sb", 0.375, 0.625, 0.2206], ["Sb", 0.625, 0.375, 0.2206], ["Sb", 0.875, 0.125, 0.2206], ["Sb", 0.625, 0.875, 0.2206], ["Sb", 0.875, 0.625, 0.2206], ["Ga", 0.0, 0.25, 0.1765], ["Ga", 0.25, 0.0, 0.1765], ["Ga", 0.0, 0.75, 0.1765], ["Ga", 0.25, 0.5, 0.1765], ["Ga", 0.5, 0.25, 0.1765], ["Ga", 0.75, 0.0, 0.1765], ["Ga", 0.5, 0.75, 0.1765], ["Ga", 0.75, 0.5, 0.1765], ["Sb", 0.125, 0.125, 0.1324], ["Sb", 0.375, 0.375, 0.1324], ["Sb", 0.125, 0.625, 0.1324], ["Sb", 0.375, 0.875, 0.1324], ["Sb", 0.625, 0.125, 0.1324], ["Sb", 0.875, 0.375, 0.1324], ["Sb", 0.625, 0.625, 0.1324], ["Sb", 0.875, 0.875, 0.1324], ["Ga", 0.9979, 0.001, 0.0881], ["Ga", 0.2497, 0.255, 0.084], ["Ga", 0.0026, 0.5025, 0.0872], ["Ga", 0.2613, 0.7397, 0.0872], ["Ga", 0.4986, 0.0045, 0.0877], ["Ga", 0.7529, 0.2445, 0.0891], ["Ga", 0.4937, 0.5069, 0.0872], ["Ga", 0.7512, 0.7527, 0.085], ["Sb", 0.1301, 0.3935, 0.0382], ["Sb", 0.386, 0.1319, 0.04], ["Sb", 0.1319, 0.874, 0.05], ["Sb", 0.3723, 0.6173, 0.0371], ["Sb", 0.6336, 0.3831, 0.0509], ["Sb", 0.8729, 0.1232, 0.0421], ["Sb", 0.6198, 0.886, 0.0403], ["Sb", 0.8861, 0.6299, 0.042], ["Ga", 0.9587, 0.2948, 0.0062], ["Ga", 0.2664, 0.9785, 0.0051], ["Ga", 0.035, 0.7407, 0.0007], ["Ga", 0.2184, 0.5209, 0.9752], ["Ga", 0.542, 0.2521, 0.0017], ["Ga", 0.7197, 0.0359, 0.9947], ["Ga", 0.4699, 0.7804, 0.9971], ["Ga", 0.7684, 0.4875, 0.0037], ["Ga", 0.1295, 0.28, 0.7168], ["Ga", 0.1343, 0.1389, 0.509], ["O", 0.1203, 0.4771, 0.9341], ["Ga", 0.4149, 0.8748, 0.6545], ["Ga", 0.2714, 0.4673, 0.6277], ["Ga", 0.6462, 0.7261, 0.6966], ["Ga", 0.3936, 0.3208, 0.9248], ["O", 0.7951, 0.1993, 0.5086], ["O", 0.3413, 0.7092, 0.9148], ["Ga", 0.3415, 0.5305, 0.5516], ["Ga", 0.0224, 0.1325, 0.7786], ["O", 0.4838, 0.4296, 0.7316], ["O", 0.595, 0.8071, 0.5112], ["O", 0.3709, 0.3356, 0.4585], ["Ga", 0.7767, 0.3068, 0.5873], ["Ga", 0.3146, 0.6236, 0.7655], ["O", 0.4165, 0.1557, 0.9256], ["O", 0.5017, 0.9511, 0.6201], ["O", 0.3469, 0.4784, 0.947], ["Ga", 0.9238, 0.5085, 0.5727], ["O", 0.9849, 0.7623, 0.6236], ["O", 0.769, 0.7962, 0.8159], ["Ga", 0.0543, 0.8413, 0.6626], ["O", 0.7337, 0.7033, 0.6526], ["Ga", 0.5395, 0.205, 0.6826], ["Ga", 0.2449, 0.4269, 0.8338], ["O", 0.1744, 0.5303, 0.6637], ["O", 0.0625, 0.2584, 0.8906], ["Ga", 0.8128, 0.443, 0.8807], ["Ga", 0.5113, 0.4865, 0.6768], ["O", 0.8874, 0.3244, 0.4614], ["O", 0.6403, 0.1256, 0.464], ["O", 0.8631, 0.3851, 0.5515], ["O", 0.377, 0.5355, 0.6587], ["O", 0.3352, 0.8519, 0.9826], ["Ga", 0.005, 0.8904, 0.9247], ["O", 0.5739, 0.92, 0.8862], ["Ga", 0.1441, 0.1057, 0.6447], ["Ga", 0.2763, 0.6556, 0.667], ["Ga", 0.6499, 0.883, 0.8391], ["O", 0.9377, 0.5076, 0.8937], ["O", 0.7237, 0.802, 0.7303], ["Ga", 0.2871, 0.8354, 0.734], ["O", 0.0876, 0.4407, 0.8298], ["O", 0.4658, 0.0002, 0.49], ["Ga", 0.2362, 0.9466, 0.8841], ["Ga", 0.0436, 0.5662, 0.7957], ["Ga", 0.7585, 0.0846, 0.6337], ["O", 0.1609, 0.6701, 0.9742], ["Ga", 0.5299, 0.09, 0.6036], ["Ga", 0.5451, 0.9315, 0.5313], ["O", 0.2546, 0.0872, 0.6129], ["O", 0.7404, 0.9625, 0.946], ["O", 0.3261, 0.693, 0.7165], ["O", 0.3072, 0.9178, 0.6877], ["O", 0.0423, 0.203, 0.6227], ["Ga", 0.4921, 0.0637, 0.8895], ["O", 0.3759, 0.9395, 0.8997], ["Ga", 0.1425, 0.8498, 0.5134], ["Ga", 0.3114, 0.0622, 0.7102], ["Ga", 0.9296, 0.2558, 0.6543], ["O", 0.0961, 0.7308, 0.4799], ["O", 0.1556, 0.8556, 0.9166], ["O", 0.2574, 0.3457, 0.7182], ["O", 0.9881, 0.5023, 0.488], ["O", 0.7225, 0.6002, 0.7741], ["O", 0.1987, 0.9981, 0.5161], ["O", 0.0246, 0.344, 0.6831], ["Ga", 0.8719, 0.8695, 0.8435], ["O", 0.3228, 0.9831, 0.7568], ["O", 0.5994, 0.0517, 0.5575], ["O", 0.3012, 0.4841, 0.7882], ["O", 0.0292, 0.237, 0.9626], ["O", 0.4365, 0.2858, 0.7858], ["O", 0.8295, 0.5771, 0.6058], ["O", 0.2661, 0.2113, 0.5381], ["Ga", 0.4676, 0.7588, 0.8041], ["O", 0.2455, 0.5307, 0.8718], ["Ga", 0.7895, 0.7305, 0.7679], ["O", 0.1474, 0.0851, 0.8037], ["Ga", 0.5649, 0.6995, 0.5438], ["Ga", 0.5995, 0.468, 0.9386], ["O", 0.8643, 0.1253, 0.6717], ["O", 0.0744, 0.6481, 0.8398], ["O", 0.1866, 0.2381, 0.4725], ["O", 0.026, 0.4392, 0.6053], ["O", 0.8216, 0.1873, 0.9182], ["O", 0.7711, 0.9744, 0.8558], ["O", 0.2551, 0.2766, 0.9431], ["O", 0.416, 0.6646, 0.5489], ["O", 0.6221, 0.2181, 0.7253], ["Ga", 0.6229, 0.6382, 0.8734], ["O", 0.0526, 0.9885, 0.6551], ["O", 0.5284, 0.3337, 0.9527], ["O", 0.9474, 0.8639, 0.7012], ["O", 0.9478, 0.717, 0.7578], ["O", 0.6526, 0.1684, 0.9781], ["O", 0.2454, 0.277, 0.831], ["O", 0.9892, 0.2018, 0.8252], ["O", 0.1999, 0.0907, 0.8853], ["Ga", 0.3313, 0.7649, 0.5762], ["Ga", 0.0383, 0.4764, 0.6578], ["O", 0.7197, 0.5406, 0.853], ["O", 0.1855, 0.7857, 0.5622], ["O", 0.4072, 0.3562, 0.8735], ["Ga", 0.3683, 0.5613, 0.9031], ["O", 0.4967, 0.7194, 0.8568], ["O", 0.6235, 0.1471, 0.6412], ["O", 0.552, 0.8766, 0.8013], ["Ga", 0.1335, 0.1838, 0.8481], ["O", 0.1738, 0.1373, 0.6976], ["O", 0.9923, 0.6274, 0.5513], ["O", 0.0033, 0.857, 0.538], ["O", 0.609, 0.7457, 0.5939], ["O", 0.5244, 0.5528, 0.9033], ["O", 0.8493, 0.7248, 0.4928], ["Ga", 0.9809, 0.6451, 0.4968], ["O", 0.7085, 0.7512, 0.8912], ["O", 0.6388, 0.3391, 0.5708], ["Ga", 0.0886, 0.3084, 0.5868], ["Ga", 0.5271, 0.3597, 0.6081], ["Ga", 0.5676, 0.3098, 0.7588], ["O", 0.1383, 0.7393, 0.6857], ["O", 0.7524, 0.9394, 0.6343], ["O", 0.949, 0.0236, 0.9102], ["O", 0.9681, 0.8167, 0.8793], ["O", 0.1454, 0.8675, 0.7548], ["Ga", 0.2707, 0.1284, 0.9326], ["Ga", 0.5784, 0.4492, 0.5387], ["Ga", 0.0458, 0.6581, 0.7189], ["O", 0.4233, 0.117, 0.6853], ["O", 0.8522, 0.3774, 0.9857], ["Ga", 0.8751, 0.8728, 0.51], ["Ga", 0.2804, 0.3271, 0.5031], ["Ga", 0.0774, 0.7957, 0.842], ["O", 0.7059, 0.3825, 0.913], ["O", 0.9234, 0.4826, 0.7838], ["Ga", 0.4529, 0.8097, 0.8993], ["O", 0.4387, 0.1074, 0.8437], ["O", 0.2026, 0.8796, 0.8385], ["Ga", 0.9178, 0.291, 0.5122], ["O", 0.5469, 0.814, 0.6715], ["O", 0.201, 0.038, 0.9638], ["O", 0.5931, 0.4986, 0.6299], ["O", 0.4006, 0.892, 0.5529], ["Ga", 0.0782, 0.5284, 0.8807], ["Ga", 0.9675, 0.3479, 0.8095], ["O", 0.2309, 0.3312, 0.6074], ["O", 0.794, 0.1538, 0.5867], ["Ga", 0.3537, 0.3785, 0.7539], ["O", 0.4479, 0.4297, 0.5682], ["O", 0.5334, 0.7928, 0.9473], ["O", 0.9565, 0.5889, 0.6809], ["O", 0.3233, 0.7679, 0.7856], ["O", 0.5918, 0.5893, 0.7061], ["O", 0.0363, 0.2693, 0.7579], ["O", 0.6437, 0.4172, 0.7823], ["Ga", 0.6316, 0.8587, 0.628], ["Ga", 0.6793, 0.2404, 0.9292], ["Ga", 0.3991, 0.2445, 0.8366], ["O", 0.2593, 0.4649, 0.5161], ["Ga", 0.9409, 0.0144, 0.6936], ["O", 0.8308, 0.3658, 0.8344], ["Ga", 0.0424, 0.7517, 0.5747], ["O", 0.6697, 0.552, 0.972], ["Ga", 0.7717, 0.0519, 0.9013], ["Ga", 0.1178, 0.3298, 0.9336], ["O", 0.4737, 0.6235, 0.7801], ["Ga", 0.2141, 0.9581, 0.792], ["O", 0.2558, 0.5734, 0.5917], ["Ga", 0.6609, 0.8474, 0.9266], ["O", 0.9636, 0.0279, 0.7469], ["O", 0.6472, 0.5757, 0.5539], ["Ga", 0.7449, 0.0889, 0.5402], ["O", 0.5379, 0.4831, 0.4914], ["Ga", 0.3374, 0.9463, 0.5075], ["Ga", 0.77, 0.4818, 0.8038], ["O", 0.4995, 0.338, 0.6598], ["Ga", 0.584, 0.5444, 0.7574], ["O", 0.6324, 0.1276, 0.8979], ["O", 0.0113, 0.0801, 0.4866], ["Ga", 0.245, 0.7736, 0.949], ["O", 0.9621, 0.8257, 0.9675], ["O", 0.3314, 0.765, 0.6307], ["O", 0.9877, 0.8831, 0.8092], ["O", 0.8228, 0.3375, 0.6354], ["Ga", 0.8755, 0.6694, 0.6446], ["Ga", 0.3084, 0.2054, 0.5885], ["O", 0.4542, 0.2155, 0.5957], ["O", 0.7759, 0.9483, 0.5349], ["Ga", 0.6734, 0.6077, 0.6082], ["O", 0.2775, 0.8244, 0.4849], ["Ga", 0.9942, 0.8699, 0.755], ["Ga", 0.9694, 0.1687, 0.9198], ["O", 0.0473, 0.2538, 0.5387], ["O", 0.1372, 0.5993, 0.7558], ["O", 0.8861, 0.9014, 0.4571]]}, "structure_after_r2scan": {"lattice_angstrom": [[12.272, 0.0, 0.0], [0.0, 12.272, 0.0], [0.0, 0.0, 34.763]], "sites_fractional": [["Ga", 0.9855, 0.0074, 0.4399], ["Ga", 0.2657, 0.2506, 0.4247], ["Ga", 0.9678, 0.4432, 0.4403], ["Ga", 0.2202, 0.7421, 0.4438], ["Ga", 0.5414, 0.0301, 0.445], ["Ga", 0.7566, 0.2121, 0.4526], ["Ga", 0.4678, 0.4453, 0.4481], ["Ga", 0.8086, 0.7709, 0.4408], ["Sb", 0.1219, 0.3748, 0.3922], ["Sb", 0.3911, 0.1081, 0.3943], ["Sb", 0.1217, 0.8809, 0.3974], ["Sb", 0.3673, 0.6134, 0.4066], ["Sb", 0.6306, 0.3628, 0.4059], ["Sb", 0.8685, 0.1262, 0.3944], ["Sb", 0.6344, 0.867, 0.4043], ["Sb", 0.8817, 0.6109, 0.3965], ["Ga", 0.9965, 0.2471, 0.3514], ["Ga", 0.2496, 0.996, 0.3522], ["Ga", 0.0012, 0.749, 0.3533], ["Ga", 0.2521, 0.5057, 0.3534], ["Ga", 0.5065, 0.253, 0.3546], ["Ga", 0.7448, 0.9928, 0.3541], ["Ga", 0.4982, 0.7461, 0.3585], ["Ga", 0.7404, 0.4942, 0.3553], ["Sb", 0.125, 0.125, 0.3089], ["Sb", 0.375, 0.375, 0.3089], ["Sb", 0.125, 0.625, 0.3089], ["Sb", 0.375, 0.875, 0.3089], ["Sb", 0.625, 0.125, 0.3089], ["Sb", 0.875, 0.375, 0.3089], ["Sb", 0.625, 0.625, 0.3089], ["Sb", 0.875, 0.875, 0.3089], ["Ga", 0.0, 0.0, 0.2648], ["Ga", 0.25, 0.25, 0.2648], ["Ga", 0.0, 0.5, 0.2648], ["Ga", 0.25, 0.75, 0.2648], ["Ga", 0.5, 0.0, 0.2648], ["Ga", 0.75, 0.25, 0.2648], ["Ga", 0.5, 0.5, 0.2648], ["Ga", 0.75, 0.75, 0.2648], ["Sb", 0.125, 0.375, 0.2206], ["Sb", 0.375, 0.125, 0.2206], ["Sb", 0.125, 0.875, 0.2206], ["Sb", 0.375, 0.625, 0.2206], ["Sb", 0.625, 0.375, 0.2206], ["Sb", 0.875, 0.125, 0.2206], ["Sb", 0.625, 0.875, 0.2206], ["Sb", 0.875, 0.625, 0.2206], ["Ga", 0.0, 0.25, 0.1765], ["Ga", 0.25, 0.0, 0.1765], ["Ga", 0.0, 0.75, 0.1765], ["Ga", 0.25, 0.5, 0.1765], ["Ga", 0.5, 0.25, 0.1765], ["Ga", 0.75, 0.0, 0.1765], ["Ga", 0.5, 0.75, 0.1765], ["Ga", 0.75, 0.5, 0.1765], ["Sb", 0.125, 0.125, 0.1324], ["Sb", 0.375, 0.375, 0.1324], ["Sb", 0.125, 0.625, 0.1324], ["Sb", 0.375, 0.875, 0.1324], ["Sb", 0.625, 0.125, 0.1324], ["Sb", 0.875, 0.375, 0.1324], ["Sb", 0.625, 0.625, 0.1324], ["Sb", 0.875, 0.875, 0.1324], ["Ga", 0.9953, 0.0033, 0.0885], ["Ga", 0.2473, 0.2569, 0.0849], ["Ga", 0.0007, 0.5044, 0.0878], ["Ga", 0.2566, 0.7433, 0.0876], ["Ga", 0.4971, 0.0056, 0.0884], ["Ga", 0.7508, 0.2459, 0.0894], ["Ga", 0.4921, 0.5081, 0.0876], ["Ga", 0.7486, 0.7544, 0.0861], ["Sb", 0.1236, 0.3918, 0.0378], ["Sb", 0.3811, 0.1327, 0.041], ["Sb", 0.1262, 0.8757, 0.0493], ["Sb", 0.3661, 0.6172, 0.0373], ["Sb", 0.6301, 0.3829, 0.0504], ["Sb", 0.8696, 0.125, 0.0415], ["Sb", 0.6159, 0.8853, 0.0406], ["Sb", 0.8807, 0.6306, 0.0431], ["Ga", 0.9517, 0.2963, 0.0058], ["Ga", 0.2607, 0.9843, 0.0059], ["Ga", 0.0245, 0.7419, 0.0018], ["Ga", 0.2087, 0.5217, 0.9779], ["Ga", 0.5311, 0.2515, 0.003], ["Ga", 0.7145, 0.0364, 0.9966], ["Ga", 0.4628, 0.7814, 0.9996], ["Ga", 0.7656, 0.4888, 0.0043], ["Ga", 0.1438, 0.2687, 0.7105], ["Ga", 0.1354, 0.1317, 0.5074], ["O", 0.11, 0.4831, 0.9329], ["Ga", 0.4211, 0.8631, 0.6532], ["Ga", 0.2941, 0.4752, 0.6173], ["Ga", 0.6512, 0.7173, 0.6967], ["Ga", 0.3801, 0.3261, 0.9245], ["O", 0.7964, 0.2004, 0.5074], ["O", 0.332, 0.7146, 0.919], ["Ga", 0.3649, 0.5237, 0.5397], ["Ga", 0.0161, 0.1376, 0.7753], ["O", 0.485, 0.4252, 0.7332], ["O", 0.6104, 0.8074, 0.5119], ["O", 0.3676, 0.3319, 0.4551], ["Ga", 0.7851, 0.3015, 0.5858], ["Ga", 0.3232, 0.6157, 0.7679], ["O", 0.4054, 0.161, 0.9236], ["O", 0.5081, 0.9435, 0.62], ["O", 0.334, 0.4783, 0.9477], ["Ga", 0.9288, 0.5049, 0.5702], ["O", 0.9904, 0.7574, 0.6236], ["O", 0.7726, 0.7902, 0.8172], ["Ga", 0.0588, 0.8351, 0.6633], ["O", 0.7417, 0.693, 0.6538], ["Ga", 0.5523, 0.1948, 0.6838], ["Ga", 0.2619, 0.4205, 0.8395], ["O", 0.1867, 0.5386, 0.6512], ["O", 0.0468, 0.2593, 0.8878], ["Ga", 0.7929, 0.4392, 0.8866], ["Ga", 0.5174, 0.4788, 0.6775], ["O", 0.893, 0.321, 0.4593], ["O", 0.6455, 0.1159, 0.4652], ["O", 0.8652, 0.3827, 0.5493], ["O", 0.3872, 0.5299, 0.6564], ["O", 0.3304, 0.8561, 0.9846], ["Ga", 0.9973, 0.8871, 0.9255], ["O", 0.5632, 0.921, 0.8895], ["Ga", 0.1569, 0.0964, 0.6408], ["Ga", 0.2847, 0.6468, 0.6681], ["Ga", 0.6511, 0.8647, 0.8452], ["O", 0.9407, 0.4678, 0.8836], ["O", 0.72, 0.7928, 0.7325], ["Ga", 0.2834, 0.826, 0.7347], ["O", 0.1017, 0.4368, 0.835], ["O", 0.4667, 0.9926, 0.4903], ["Ga", 0.2254, 0.9464, 0.8853], ["Ga", 0.0478, 0.5477, 0.7989], ["Ga", 0.7684, 0.0789, 0.6314], ["O", 0.1508, 0.6708, 0.9758], ["Ga", 0.5348, 0.0837, 0.6043], ["Ga", 0.5453, 0.9257, 0.5319], ["O", 0.2679, 0.0835, 0.6089], ["O", 0.7328, 0.9628, 0.9471], ["O", 0.3257, 0.6807, 0.7186], ["O", 0.3179, 0.9051, 0.6887], ["O", 0.0555, 0.196, 0.6191], ["Ga", 0.4844, 0.0622, 0.8905], ["O", 0.3655, 0.9423, 0.9007], ["Ga", 0.1444, 0.8464, 0.5131], ["Ga", 0.324, 0.0505, 0.7094], ["Ga", 0.9451, 0.2521, 0.6521], ["O", 0.0961, 0.7295, 0.4785], ["O", 0.1484, 0.857, 0.919], ["O", 0.2581, 0.3519, 0.7192], ["O", 0.9875, 0.5006, 0.4876], ["O", 0.7247, 0.5909, 0.7771], ["O", 0.2007, 0.9934, 0.516], ["O", 0.0474, 0.3432, 0.6758], ["Ga", 0.8721, 0.8718, 0.8428], ["O", 0.3173, 0.9772, 0.7572], ["O", 0.6002, 0.0485, 0.557], ["O", 0.3054, 0.4793, 0.791], ["O", 0.0212, 0.2401, 0.9612], ["O", 0.4353, 0.277, 0.7856], ["O", 0.8366, 0.5724, 0.6047], ["O", 0.2725, 0.2056, 0.5355], ["Ga", 0.4638, 0.7548, 0.8074], ["O", 0.2507, 0.5392, 0.8725], ["Ga", 0.7889, 0.7228, 0.7699], ["O", 0.1337, 0.0798, 0.8032], ["Ga", 0.5777, 0.6976, 0.5432], ["Ga", 0.5853, 0.4663, 0.9446], ["O", 0.8768, 0.1205, 0.6679], ["O", 0.0678, 0.6434, 0.8415], ["O", 0.1856, 0.2289, 0.4699], ["O", 0.0344, 0.4369, 0.6008], ["O", 0.8152, 0.1845, 0.9184], ["O", 0.7658, 0.9675, 0.8581], ["O", 0.2395, 0.2803, 0.9382], ["O", 0.4306, 0.6623, 0.5423], ["O", 0.6294, 0.2163, 0.7271], ["Ga", 0.6083, 0.6343, 0.8771], ["O", 0.0668, 0.9832, 0.6566], ["O", 0.508, 0.3369, 0.9557], ["O", 0.9483, 0.8625, 0.6994], ["O", 0.9433, 0.7144, 0.7559], ["O", 0.6434, 0.1681, 0.9793], ["O", 0.2422, 0.2702, 0.8282], ["O", 0.9931, 0.2193, 0.82], ["O", 0.1887, 0.0909, 0.8846], ["Ga", 0.3298, 0.7356, 0.5754], ["Ga", 0.0546, 0.4763, 0.653], ["O", 0.7122, 0.5423, 0.858], ["O", 0.1881, 0.7834, 0.562], ["O", 0.389, 0.3547, 0.8709], ["Ga", 0.3614, 0.5708, 0.9069], ["O", 0.4805, 0.7133, 0.8607], ["O", 0.6327, 0.1408, 0.641], ["O", 0.555, 0.8659, 0.8066], ["Ga", 0.1279, 0.1826, 0.8457], ["O", 0.201, 0.1329, 0.6917], ["O", 0.9934, 0.6272, 0.5502], ["O", 0.0049, 0.8541, 0.5372], ["O", 0.619, 0.7366, 0.594], ["O", 0.5144, 0.5488, 0.9072], ["O", 0.851, 0.724, 0.4919], ["Ga", 0.9817, 0.6439, 0.4959], ["O", 0.6901, 0.7578, 0.8896], ["O", 0.644, 0.3334, 0.5712], ["Ga", 0.0987, 0.3059, 0.5839], ["Ga", 0.5358, 0.3501, 0.6102], ["Ga", 0.5683, 0.3047, 0.7603], ["O", 0.1401, 0.7338, 0.6886], ["O", 0.7579, 0.9337, 0.6325], ["O", 0.9437, 0.0207, 0.9104], ["O", 0.9659, 0.8162, 0.879], ["O", 0.1427, 0.8596, 0.7554], ["Ga", 0.2602, 0.1315, 0.9317], ["Ga", 0.579, 0.444, 0.542], ["Ga", 0.0449, 0.6513, 0.7205], ["O", 0.4422, 0.0992, 0.6864], ["O", 0.8519, 0.384, 0.9834], ["Ga", 0.8777, 0.8722, 0.5088], ["Ga", 0.2787, 0.3187, 0.4998], ["Ga", 0.0742, 0.791, 0.8418], ["O", 0.6904, 0.3793, 0.9187], ["O", 0.9192, 0.4722, 0.7982], ["Ga", 0.4423, 0.8131, 0.9021], ["O", 0.4354, 0.0998, 0.8434], ["O", 0.1978, 0.8779, 0.839], ["Ga", 0.9217, 0.2893, 0.5102], ["O", 0.553, 0.8023, 0.6701], ["O", 0.1947, 0.0417, 0.964], ["O", 0.6048, 0.4894, 0.6313], ["O", 0.405, 0.8793, 0.5531], ["Ga", 0.0849, 0.5313, 0.8809], ["Ga", 0.9552, 0.3596, 0.8373], ["O", 0.2417, 0.3354, 0.6025], ["O", 0.7967, 0.1494, 0.5845], ["Ga", 0.3538, 0.3744, 0.7556], ["O", 0.4495, 0.4296, 0.5742], ["O", 0.5257, 0.7889, 0.9491], ["O", 0.968, 0.5804, 0.6794], ["O", 0.3224, 0.7605, 0.7866], ["O", 0.5953, 0.5817, 0.7076], ["O", 0.027, 0.2329, 0.7378], ["O", 0.6392, 0.4119, 0.7858], ["Ga", 0.6378, 0.8523, 0.6275], ["Ga", 0.6742, 0.2349, 0.9314], ["Ga", 0.3914, 0.2336, 0.8351], ["O", 0.2573, 0.4548, 0.5147], ["Ga", 0.9504, 0.0143, 0.6939], ["O", 0.802, 0.3514, 0.8427], ["Ga", 0.045, 0.7502, 0.5741], ["O", 0.668, 0.556, 0.9719], ["Ga", 0.7629, 0.0495, 0.9021], ["Ga", 0.1018, 0.3354, 0.9313], ["O", 0.4782, 0.6209, 0.7822], ["Ga", 0.2059, 0.9557, 0.7918], ["O", 0.2794, 0.5814, 0.581], ["Ga", 0.6495, 0.8498, 0.9294], ["O", 0.9586, 0.0192, 0.7475], ["O", 0.6545, 0.5683, 0.5531], ["Ga", 0.743, 0.0881, 0.5376], ["O", 0.4957, 0.4731, 0.5001], ["Ga", 0.3394, 0.938, 0.5095], ["Ga", 0.7639, 0.4731, 0.8089], ["O", 0.5102, 0.3291, 0.662], ["Ga", 0.5862, 0.5391, 0.7592], ["O", 0.6245, 0.1268, 0.8988], ["O", 0.0118, 0.0729, 0.4857], ["Ga", 0.2356, 0.7778, 0.9532], ["O", 0.9485, 0.8183, 0.9666], ["O", 0.3362, 0.7529, 0.6308], ["O", 0.9871, 0.8772, 0.8086], ["O", 0.8364, 0.3318, 0.633], ["Ga", 0.8832, 0.6615, 0.6445], ["Ga", 0.3171, 0.2059, 0.5857], ["O", 0.462, 0.2113, 0.5962], ["O", 0.7825, 0.9498, 0.5345], ["Ga", 0.6816, 0.5996, 0.6086], ["O", 0.2791, 0.8199, 0.4845], ["Ga", 0.9902, 0.8655, 0.7542], ["Ga", 0.9632, 0.1645, 0.9204], ["O", 0.0514, 0.2503, 0.5365], ["O", 0.1294, 0.5848, 0.7571], ["O", 0.8851, 0.8996, 0.4555]]}, "definitions": "The barrier for holes is the channel's valence edge less the insulator's, and that for electrons is the insulator's conduction edge less the channel's. By our own rule, the glass's valence edge passes over one filled level for every 20 anions, which in oxides usually puts it 0.2 to 0.7 eV under the highest, and with nitrogen can put it further. Its conduction edge passes over up to as many empty levels that are spread over fewer than ten atoms.", "run_times": ["r²SCAN and HSE06 on the channel's crystal in our DFT code (8 atoms): 64 s on 16 vCPUs (AMD EPYC).", "melt, quench and vibrations of the glass with PET-MAD, 6 runs (125 atoms): 2,142 to 2,286 s each on 4 vCPUs (AMD EPYC).", "r²SCAN relaxation of the glass in our DFT code, 6 runs (125 atoms): 135 to 645 s each on 16 vCPUs (AMD EPYC, Intel Xeon).", "levels of the glass in our DFT code, once with HSE06 and twice with dielectric-dependent PBE0, 6 runs (125 atoms): 434 to 827 s each on 16 vCPUs (AMD EPYC).", "melt and quench of the insulator on the channel with PET-MAD, 10 runs (285 atoms): 705 to 1,289 s each on 16 vCPUs (AMD EPYC, Intel Xeon).", "r²SCAN relaxation of the stack in our DFT code, 10 runs (285 atoms): 367 to 1,339 s each on 16 vCPUs (AMD EPYC, Intel Xeon)."]}